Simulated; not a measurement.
{"formula": "K2Ti6O13", "space_group": "C2/m", "property": "the gap, split-off energies, and Rashba and valley splittings of an insulator", "method": {"name": "a study of the band edges with spin–orbit coupling, starting from the crystal as relaxed in r²SCAN", "program": "dft", "settings": {"functional": "r2SCAN"}, "run_in": "r²SCAN with spin–orbit coupling", "as_run": ["The DFT code calculated the crystal again in r²SCAN with spin–orbit coupling, self-consistently and with no atom moved."], "in_general": "The DFT code finds the band edges self-consistently with spin–orbit coupling, on the ground state's structure. A Rashba or other linear coefficient is half the slope at which the spins' branches part, from where time reversal joins them. In r²SCAN, split-off energies lie typically 5% under the measurements in Carrier and Wei (arXiv:cond-mat/0403409). One giant Rashba splitting matches Sakano's photoemission (arXiv:1205.3005). The gaps are too narrow. The DFT code gives the levels and spins. Our own scripts take their differences and slopes, and take the crystal field out of a split-off energy by Hopfield's model."}, "notes": ["The DFT code calculated the crystal again in r²SCAN with spin–orbit coupling, self-consistently and with no atom moved.", "The crystal has an inversion, which with time reversal keeps every level twofold, so no band's spins are split."], "values": {"band_gap_with_spin–orbit_coupling_in_r²SCAN_in_eV": 3.29, "split-off_energy_of_the_valence_edge_in_r²SCAN_in_eV": null, "spin_splitting_at_the_valence_edge_in_r²SCAN_in_meV": 0, "linear_coefficient_of_the_valence_edge's_spin_splitting_in_r²SCAN_in_eV_Å": 0, "share_of_Rashba's_pattern_in_the_valence_edge's_spins_in_r²SCAN_in_%": 0, "share_of_the_valence_edge's_spins_on_one_axis_in_r²SCAN_in_%": null, "overall_share_of_the_valence_edge's_spins_on_one_axis_in_r²SCAN_in_%": null, "split-off_energy_of_the_conduction_edge_in_r²SCAN_in_eV": null, "spin_splitting_at_the_conduction_edge_in_r²SCAN_in_meV": 0, "linear_coefficient_of_the_conduction_edge's_spin_splitting_in_r²SCAN_in_eV_Å": 0, "share_of_Rashba's_pattern_in_the_conduction_edge's_spins_in_r²SCAN_in_%": 0, "share_of_the_conduction_edge's_spins_on_one_axis_in_r²SCAN_in_%": null, "overall_share_of_the_conduction_edge's_spins_on_one_axis_in_r²SCAN_in_%": null, "valley_splitting_of_the_valence_edge_in_r²SCAN_in_meV": 0}, "structure": {"cell": {"a": 15.625, "b": 3.787, "c": 9.138, "beta": 99.81}, "sites": [["K", "4i", 0.4545, 0, 0.2448], ["Ti", "4i", 0.1146, 0, 0.0965], ["Ti", "4i", 0.1709, 0, 0.4376], ["Ti", "4i", 0.2319, 0, 0.7761], ["O", "2a", 0, 0, 0], ["O", "4i", 0.0779, 0, 0.2908], ["O", "4i", 0.1346, 0, 0.6159], ["O", "4i", 0.1669, 0, 0.9157], ["O", "4i", 0.2392, 0, 0.2406], ["O", "4i", 0.2965, 0, 0.5716], ["O", "4i", 0.3581, 0, 0.887]], "relaxed_in": "r²SCAN", "starting_structure": "a measured one from the Crystallography Open Database"}, "notes_on_the_results": {"notes": ["Band gap with the coupling: 3.29 eV, indirect, from the zone-boundary point k = (0.5, 0.5, −0.5) to Γ, against 3.29 eV without it. At the valence edge's k-point the direct gap is only 87 meV wider. Here k is in the reciprocal axes of the conventional cell.", "Without the coupling, neither edge is a threefold level that lies clear of the other bands, so no split-off energy is given."]}, "run_times": {"this_calculation": ["r²SCAN+SOC single point with band energies (21 atoms, 36 k-points, with a search for the band edges over many further k-points): 18 s on 16 vCPUs (AMD EPYC)."]}}